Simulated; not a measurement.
{"formula": "Ta2W", "space_group": "P-3m1", "property": "Bader charges", "method": {"name": "r²SCAN, with Bader's analysis of the density", "program": "our DFT code", "known_error": "In our tests on over 100 crystals, our DFT code's and VASP's mean charges of an element differed by 0.01 e in the median, and by about 0.3 e at most, in perchlorates, where our DFT code's match a calculation with all the electrons."}, "notes": ["A Bader charge is not an oxidation state: in a salt it's usually smaller, and in an alloy it also counts how the atoms share the space.", "Our own script averages the atoms' charges, and gives any maximum of the density on a bond between two like atoms of a non-metal or metalloid to those atoms.", "Electrons between the atoms, as in an electride, count as an atom's unless the density has a maximum there.", "The values leave out spin–orbit coupling."], "caution": "The crystal's structure or ground state is in some doubt; see the notes after the results.", "structure": {"cell": {"a": 4.584, "c": 2.838}, "sites": [["Ta", "2d", "1/3", "2/3", 0.3161], ["W", "1a", 0, 0, 0]], "relaxed_in": "r²SCAN", "starting_structure": "a calculated one from the Alexandria database"}, "values": {"mean_charges_e": {"Ta": 0.38, "W": -0.76}, "mean_basin_volumes_Å3": {"Ta": 16.1, "W": 19.5}}, "ground_state": {"method": "r²SCAN", "program": "our DFT code", "energy_above_hull_meV_per_atom": 19, "magnetic_order": "none"}, "notes_on_the_results": {"notes": ["The remaining notes are on the crystal's structure and ground state.", "Another structure of this formula, one from Alexandria in space group I4/mmm, lies 19 meV per atom below the crystal."]}, "run_times": {"this_property": ["Our DFT code, r²SCAN single point with Bader charges (3 atoms, 4,608 k-points): 31 s on 4 vCPUs (Intel Xeon)."]}}